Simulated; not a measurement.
{"formula": "Al2O3", "space_group": "R-3c", "property": "sound speeds, the Debye temperature, and rough estimates of the thermal conductivity", "method": {"name": "Christoffel's equation for sound, starting from the crystal as relaxed in PBE+D3", "program": "dft", "run_in": "PBE+D3", "by_quantity": ["Debye temperature, longitudinal speed of sound, transverse speed of sound: PBE+D3, from the elastic constants"], "in_general": "The elastic constants, from strained cells in the ground state's own method, give the speeds and the Debye temperature. Cahill's model gives the conductivity of a glass, and Slack's formula a rough one for the crystal, with no scattering calculated and the anharmonicity guessed from Poisson's ratio. In our test on 51 measured crystals, with r²SCAN's elastic constants, Slack's was typically off by a factor of 2.6, either way. The ground state's own program gives the stresses. Our own scripts fit the elastic constants to them, and apply the published formulas."}, "values": {"longitudinal_sound_speed_of_a_polycrystal_in_km/s": 10.6, "shear_sound_speed_of_a_polycrystal_in_km/s": 6.23, "Debye_mean_of_the_sound_speeds_in_km/s": 6.89, "highest_sound_speed_in_any_direction_in_km/s": 10.96, "lowest_sound_speed_in_any_direction_in_km/s": 5.67, "acoustic_impedance_of_a_polycrystal_in_MRayl": 41.7, "Debye_temperature_from_the_elastic_constants_in_K": 1001, "least_lattice_thermal_conductivity_at_300_K_by_Cahill's_model_in_W/(m_K)": 1.78, "lattice_thermal_conductivity_at_300_K_by_Slack's_formula_in_W/(m_K)": 47.1}, "structure": {"cell": {"a": 4.78, "c": 13.038}, "sites": [["Al", "12c", 0, 0, 0.1479], ["O", "18e", 0.3064, 0, 0.25]], "relaxed_in": "PBE+D3", "starting_structure": "a measured one from the Crystallography Open Database"}, "notes_on_the_results": {"notes": ["Sound, from the elastic constants by the DFT code's PBE+D3: in a polycrystal 10.60 km/s lengthwise and 6.23 in shear, from a bulk modulus of 239 GPa, a shear modulus of 153 GPa and a density of 3.94 g/cm³. Its acoustic impedance is 41.7 MRayl.", "The three waves' speeds in km/s are 10.85, 6.54 and 5.67 along a; 10.87, 5.96 and 5.96 along c. Over all directions they range from 5.67 to 10.96.", "Debye temperature: 1001 K, from a mean speed of 6.89 km/s, which is over the single crystal's directions and weights the slowest waves most.", "Cahill's model gives 1.78 W/(m K) at 300 K for the conductivity that its lattice would have as a glass, which is roughly the least that it could have.", "Slack's formula gives 47 W/(m K) at 300 K, for 10 atoms in the primitive cell and a Grüneisen parameter of 1.44, which is only guessed from Poisson's ratio, 0.24. No scattering of phonons was calculated."]}, "run_times": {"this_calculation": ["PBE+D3 relaxation in a fixed cell for the elastic constants, 4 runs (10 atoms, 6×6×6 k-mesh): from 8 s to 33 s (both of those: 5 steps) on 4 vCPUs, summing to 1.7 min."]}}